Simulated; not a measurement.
{"material": "amorphous B₀.₇Hf₀.₃O₁N₀.₄₃ on monolayer MoS₂", "family": "amorphous insulators on monolayer channels", "design": {"channel": "MoS2", "host": "B", "guest": "Hf", "share": 0.3, "nitrogen": 0.3}, "what": "one periodic stack of amorphous B₀.₇Hf₀.₃O₁N₀.₄₃ and monolayer MoS₂, with two interfaces", "formula": "Hf17Mo12B39H8N25O59S24", "method": "A stack is periodic, with one perfect trigonal prismatic sheet of 12 formula units between the two faces of a film of the insulator. The film was melted and quenched alone by the learned potential PET-MAD, with every mass set to 25 u, and four hydrogens on each face, which extra anions balance (two H₂O in an oxide). Restraints kept it within 21 Å, the anions apart, and each hydrogen on an anion near its face. That potential, with D3's dispersion, laid the sheet on the film and set the stack's height. Then r²SCAN+rVV10 relaxed its atoms for up to about eight steps at Γ, and r²SCAN at one other k-point lined up the sheet and the film's middle by the potentials at their atoms. The insulator's edges are medians over 6 cells of the glass alone, which PET-MAD quenched and r²SCAN relaxed. They are from PBE0 with 1/ε∞ of exact exchange, in one snapshot of PET-MAD's zero-point and 300 K vibrations. The sheet is cut from the 2H crystal, as r²SCAN+rVV10 relaxes that. Its edges are the free sheet's in HSE06, each moved as spin–orbit coupling moves r²SCAN's. The code is our DFT code, but for the crystal, the spin–orbit shifts and the glass's ε∞, which are VASP's.", "check_against_measurements": {"summary": "This method failed its check, against 20 barriers for holes by photoemission on MoS₂ and WS₂ of one or more layers. A change of insulator was 1.31 eV off (root mean square), where 0.5 was allowed and predicting no change gives 1.28. The values were 1.0 eV off, and the worst, one each of TiO₂ and ZnO, 2.5 eV. Three changes of channel on silica were 0.95 eV off, against 0.57. Six conduction edges by internal photoemission were from 0.4 eV too low to 1.4 eV too high. These figures are from before hydrogen was tethered to the anions in the melt. The channel's gap, which the barrier for electrons subtracts, is unchecked, as are the density, the permittivity and the bonds.", "properties": {}}, "caveats": ["The barriers rest on the dipoles of the film's faces, which the potential and the assumed amount of hydrogen set, and the standard errors leave that out. The potential feels no long-range field, and nothing keeps a film unpolarised. So a stack's barriers are for the film's middle, between faces whose own can differ by 2 eV. An insulator that is grown on a sheet may meet it quite differently, and its screening of the sheet's gap isn't included.", "A stack has a gap if r²SCAN gives it over 0.3 eV at its one k-point. The others are averaged in, and the mean is unsound if they are the majority.", "By our own rule, a cell is partly crystallised if its cations' strongest Bragg peak is over half a perfect crystal's. Glassy ones have 0.15 to 0.4 of it, and some lie between.", "The hybrid's gaps of these glasses can miss those of real films by about 2 eV either way. Silica's is 9.9 eV against a measured 8.9 (Afanas'ev and Stesmans, 2000).", "The quick quench leaves defects in some films, such as molecules of water, or silicon with under four anions."], "this_stack": {"electron_barrier_ev": 2.087, "hole_barrier_ev": 2.252, "r2scan_gap_at_one_k_point_ev": 2.133}, "mean_of_all_stacks": {"electron_barrier_ev": 2.677, "hole_barrier_ev": 1.661, "percent_with_a_gap": 100.0}, "partly_crystallised": false, "strongest_bragg_peak_of_the_cations": 0.113, "closest_pair_across_without_hydrogen": {"atoms": "S–O", "angstrom": 3.02}, "hydrogens_on_no_anion": 0, "oxygens_with_two_or_more_hydrogens": 1, "quench_ps": 15.3, "structure_from_learned_potential": {"lattice_angstrom": [[11.0, 0.0, 0.0], [-5.5, 9.526, 0.0], [0.0, 0.0, 26.843]], "sites_fractional": [["Mo", 0.1637, 0.6656, 0.0601], ["S", 0.8303, 0.3321, 0.0018], ["S", 0.832, 0.3332, 0.1177], ["Mo", 0.331, 0.9993, 0.0608], ["S", 0.9978, 0.6662, 0.0022], ["S", 0.9974, 0.6661, 0.1181], ["Mo", 0.1649, 0.166, 0.06], ["S", 0.8329, 0.8332, 0.0018], ["S", 0.8313, 0.8324, 0.1177], ["Mo", 0.331, 0.499, 0.0597], ["S", 0.9986, 0.1654, 0.0017], ["S", 0.9982, 0.1666, 0.1175], ["Mo", 0.4987, 0.8329, 0.0603], ["S", 0.1642, 0.4995, 0.0016], ["S", 0.1624, 0.4978, 0.1169], ["Mo", 0.4983, 0.3331, 0.06], ["S", 0.1653, 0.9993, 0.0025], ["S", 0.164, 0.9998, 0.1182], ["Mo", 0.6657, 0.6661, 0.0593], ["S", 0.3317, 0.3324, 0.0019], ["S", 0.3315, 0.3333, 0.1178], ["Mo", 0.8325, 0.999, 0.0598], ["S", 0.4975, 0.6669, 0.0023], ["S", 0.5001, 0.6663, 0.1173], ["Mo", 0.665, 0.1657, 0.0601], ["S", 0.3312, 0.8334, 0.0028], ["S", 0.3314, 0.8318, 0.1184], ["Mo", 0.8311, 0.4991, 0.0599], ["S", 0.4971, 0.1653, 0.0028], ["S", 0.4986, 0.1671, 0.1181], ["Mo", 0.998, 0.8327, 0.0601], ["S", 0.6645, 0.4983, 0.0018], ["S", 0.665, 0.5002, 0.1175], ["Mo", 0.9971, 0.3318, 0.0593], ["S", 0.6654, 0.9984, 0.0025], ["S", 0.6666, 0.9994, 0.118], ["B", 0.7626, 0.446, 0.2997], ["Hf", 0.4591, 0.1328, 0.7247], ["N", 0.2461, 0.2777, 0.7579], ["O", 0.116, 0.6953, 0.8241], ["O", 0.5152, 0.6527, 0.7195], ["O", 0.7563, 0.1944, 0.2548], ["B", 0.9844, 0.4459, 0.4737], ["O", 0.4001, 0.5102, 0.4891], ["O", 0.3406, 0.5175, 0.2906], ["O", 0.6085, 0.9405, 0.7036], ["B", 0.5965, 0.6242, 0.7523], ["O", 0.0954, 0.3928, 0.6908], ["O", 0.0992, 0.1419, 0.6899], ["O", 0.3735, 0.8983, 0.3584], ["Hf", 0.5714, 0.8191, 0.8507], ["O", 0.1434, 0.942, 0.8081], ["Hf", 0.7365, 0.5311, 0.46], ["B", 0.2289, 0.2091, 0.7121], ["B", 0.5681, 0.8217, 0.5909], ["O", 0.5405, 0.7162, 0.6218], ["N", 0.4899, 0.9004, 0.5867], ["Hf", 0.4173, 0.2178, 0.6132], ["B", 0.6499, 0.9949, 0.4351], ["B", 0.3402, 0.37, 0.4811], ["B", 0.042, 0.5647, 0.8026], ["O", 0.6255, 0.1086, 0.9038], ["O", 0.3389, 0.6276, 0.4002], ["B", 0.3413, 0.961, 0.3969], ["N", 0.8887, 0.188, 0.3296], ["B", 0.8542, 0.3202, 0.5824], ["O", 0.2519, 0.6962, 0.6864], ["O", 0.3778, 0.3227, 0.4387], ["N", 0.7393, 0.279, 0.5572], ["O", 0.4054, 0.9917, 0.4422], ["O", 0.9771, 0.3162, 0.4656], ["O", 0.3352, 0.7287, 0.5014], ["B", 0.1931, 0.6862, 0.5025], ["O", 0.8466, 0.5329, 0.2631], ["Hf", 0.8838, 0.3124, 0.3869], ["B", 0.1698, 0.2069, 0.5555], ["O", 0.7672, 0.1613, 0.6716], ["N", 0.4119, 0.0628, 0.8577], ["O", 0.0279, 0.9071, 0.3003], ["Hf", 0.0671, 0.3099, 0.7674], ["B", 0.7679, 0.2229, 0.7179], ["Hf", 0.5123, 0.8224, 0.3332], ["N", 0.4433, 0.4255, 0.3545], ["O", 0.3413, 0.2053, 0.6879], ["N", 0.2815, 0.9088, 0.246], ["N", 0.4495, 0.2458, 0.7905], ["Hf", 0.3041, 0.8601, 0.8212], ["N", 0.8054, 0.3578, 0.3256], ["N", 0.5344, 0.9959, 0.2296], ["O", 0.8026, 0.9705, 0.6545], ["B", 0.1431, 0.0173, 0.4085], ["B", 0.3979, 0.8828, 0.2452], ["N", 0.3856, 0.76, 0.2714], ["O", 0.9082, 0.5186, 0.7863], ["B", 0.2134, 0.4963, 0.3922], ["N", 0.6042, 0.673, 0.8868], ["Hf", 0.1769, 0.854, 0.3118], ["O", 0.1066, 0.487, 0.7962], ["O", 0.6541, 0.4459, 0.3972], ["N", 0.6563, 0.5494, 0.731], ["O", 0.8293, 0.9783, 0.4878], ["Hf", 0.0218, 0.166, 0.4807], ["N", 0.6654, 0.2615, 0.7294], ["B", 0.4446, 0.5365, 0.3228], ["O", 0.86, 0.9516, 0.3464], ["B", 0.6351, 0.6146, 0.8448], ["Hf", 0.9938, 0.0448, 0.63], ["B", 0.1408, 0.6935, 0.67], ["Hf", 0.7061, 0.431, 0.7779], ["B", 0.8167, 0.04, 0.3228], ["O", 0.8379, 0.2361, 0.8589], ["O", 0.2255, 0.1829, 0.597], ["B", 0.8598, 0.1285, 0.8399], ["B", 0.8216, 0.251, 0.2998], ["O", 0.0962, 0.5473, 0.4987], ["Hf", 0.6162, 0.5978, 0.6573], ["Hf", 0.4737, 0.6937, 0.457], ["B", 0.9264, 0.873, 0.334], ["O", 0.6281, 0.3873, 0.5096], ["O", 0.4816, 0.1579, 0.5439], ["O", 0.64, 0.4451, 0.3094], ["B", 0.9487, 0.7457, 0.6365], ["N", 0.2236, 0.9792, 0.3842], ["O", 0.8784, 0.4562, 0.4509], ["N", 0.4191, 0.7686, 0.7995], ["O", 0.6679, 0.515, 0.8402], ["B", 0.3507, 0.3732, 0.3956], ["O", 0.8922, 0.7704, 0.3693], ["B", 0.4898, 0.0198, 0.8882], ["B", 0.4929, 0.1907, 0.8318], ["N", 0.2237, 0.2705, 0.5101], ["N", 0.452, 0.0684, 0.6471], ["B", 0.3476, 0.6203, 0.2566], ["B", 0.6605, 0.0511, 0.2584], ["Hf", 0.8373, 0.8488, 0.4261], ["B", 0.4762, 0.9829, 0.62], ["O", 0.0201, 0.1312, 0.5576], ["B", 0.9868, 0.5682, 0.2667], ["O", 0.7272, 0.1262, 0.42], ["O", 0.9882, 0.1653, 0.8223], ["N", 0.1713, 0.8053, 0.5074], ["N", 0.9749, 0.3603, 0.6059], ["O", 0.6834, 0.8668, 0.5579], ["O", 0.327, 0.5812, 0.2081], ["B", 0.6246, 0.2783, 0.5356], ["O", 0.3452, 0.3667, 0.8371], ["B", 0.0434, 0.7791, 0.491], ["O", 0.364, 0.938, 0.7504], ["O", 0.6209, 0.8749, 0.4061], ["B", 0.5811, 0.4357, 0.3549], ["O", 0.4393, 0.8765, 0.8893], ["O", 0.0668, 0.6541, 0.3042], ["N", 0.5944, 0.9399, 0.4865], ["Hf", 0.4316, 0.7827, 0.7264], ["B", 0.7267, 0.0225, 0.6769], ["B", 0.0341, 0.3797, 0.65], ["O", 0.7468, 0.9938, 0.8391], ["O", 0.0151, 0.8859, 0.6213], ["O", 0.5298, 0.416, 0.6222], ["O", 0.8671, 0.2328, 0.7498], ["B", 0.7065, 0.2076, 0.8691], ["O", 0.2259, 0.3772, 0.397], ["O", 0.618, 0.6809, 0.8005], ["B", 0.7038, 0.9333, 0.5138], ["N", 0.0304, 0.69, 0.6537], ["O", 0.0427, 0.5174, 0.2333], ["O", 0.8052, 0.6754, 0.6337], ["O", 0.0856, 0.4785, 0.3853], ["N", 0.0491, 0.0414, 0.4302], ["Hf", 0.4173, 0.9504, 0.5128], ["N", 0.9183, 0.7432, 0.4729], ["O", 0.6421, 0.265, 0.8401], ["N", 0.6846, 0.9711, 0.2963], ["B", 0.3487, 0.2974, 0.7949], ["O", 0.5545, 0.6685, 0.3307], ["O", 0.6571, 0.6765, 0.4515], ["H", 0.2923, 0.9905, 0.2251], ["H", 0.9753, 0.4576, 0.2087], ["H", 0.3017, 0.4847, 0.2031], ["H", 0.5305, 0.0723, 0.2098], ["H", 0.416, 0.3845, 0.8616], ["H", 0.1412, 0.0243, 0.8192], ["H", 0.6166, 0.6455, 0.9214], ["H", 0.0487, 0.8638, 0.8089]]}, "structure_after_r2scan": {"lattice_angstrom": [[11.0, 0.0, 0.0], [-5.5, 9.526, 0.0], [0.0, 0.0, 26.843]], "sites_fractional": [["Mo", 0.1362, 0.6193, 0.0596], ["S", 0.8028, 0.2862, 0.001], ["S", 0.8032, 0.2862, 0.1174], ["Mo", 0.3026, 0.9525, 0.0595], ["S", 0.9702, 0.6196, 0.0012], ["S", 0.9693, 0.6192, 0.1176], ["Mo", 0.1362, 0.1195, 0.0591], ["S", 0.8042, 0.787, 0.0011], ["S", 0.8027, 0.7857, 0.1174], ["Mo", 0.3028, 0.4528, 0.0592], ["S", 0.9694, 0.1191, 0.0007], ["S", 0.9697, 0.1197, 0.1173], ["Mo", 0.4697, 0.7862, 0.0596], ["S", 0.1363, 0.4532, 0.0009], ["S", 0.1349, 0.4513, 0.1171], ["Mo", 0.4697, 0.2867, 0.0589], ["S", 0.1364, 0.9526, 0.0011], ["S", 0.1359, 0.953, 0.1176], ["Mo", 0.6366, 0.6196, 0.0588], ["S", 0.3027, 0.2863, 0.0008], ["S", 0.3031, 0.2861, 0.1173], ["Mo", 0.8031, 0.9528, 0.0593], ["S", 0.4687, 0.6198, 0.0012], ["S", 0.4711, 0.6194, 0.1171], ["Mo", 0.6365, 0.1192, 0.0592], ["S", 0.3026, 0.7859, 0.0015], ["S", 0.303, 0.7863, 0.1178], ["Mo", 0.803, 0.4529, 0.0591], ["S", 0.4691, 0.1187, 0.0011], ["S", 0.4698, 0.1205, 0.1171], ["Mo", 0.9699, 0.7861, 0.0594], ["S", 0.6365, 0.4527, 0.0005], ["S", 0.6363, 0.453, 0.1171], ["Mo", 0.9693, 0.2858, 0.0589], ["S", 0.6361, 0.9517, 0.0013], ["S", 0.6369, 0.9529, 0.1176], ["B", 0.7593, 0.4635, 0.3026], ["Hf", 0.4712, 0.1346, 0.7247], ["N", 0.2694, 0.2926, 0.7591], ["O", 0.1359, 0.693, 0.8216], ["O", 0.5376, 0.665, 0.7185], ["O", 0.7659, 0.2221, 0.2554], ["B", 0.9837, 0.4584, 0.4749], ["O", 0.4095, 0.521, 0.4853], ["O", 0.3337, 0.5411, 0.293], ["O", 0.6226, 0.9532, 0.7011], ["B", 0.6155, 0.6313, 0.7513], ["O", 0.0965, 0.3932, 0.6837], ["O", 0.1103, 0.1553, 0.6951], ["O", 0.373, 0.9145, 0.3573], ["Hf", 0.5897, 0.8214, 0.8491], ["O", 0.16, 0.9428, 0.8053], ["Hf", 0.7327, 0.5412, 0.4624], ["B", 0.2458, 0.219, 0.7145], ["B", 0.5717, 0.8274, 0.5903], ["O", 0.5471, 0.7257, 0.6228], ["N", 0.4947, 0.9067, 0.5863], ["Hf", 0.4258, 0.2275, 0.6149], ["B", 0.6422, 0.0092, 0.4355], ["B", 0.3416, 0.3792, 0.4801], ["B", 0.0591, 0.5646, 0.7985], ["O", 0.6448, 0.1132, 0.9022], ["O", 0.3334, 0.6374, 0.4018], ["B", 0.345, 0.9769, 0.3973], ["N", 0.8908, 0.2094, 0.3312], ["B", 0.8495, 0.3375, 0.5809], ["O", 0.2656, 0.701, 0.6854], ["O", 0.3637, 0.3232, 0.4365], ["N", 0.73, 0.2891, 0.5578], ["O", 0.4073, 0.0002, 0.4429], ["O", 0.9732, 0.3273, 0.4674], ["O", 0.3413, 0.7381, 0.5009], ["B", 0.1998, 0.6959, 0.5036], ["O", 0.8449, 0.5546, 0.2673], ["Hf", 0.8784, 0.3244, 0.3885], ["B", 0.1775, 0.221, 0.5576], ["O", 0.7845, 0.1709, 0.6676], ["N", 0.4315, 0.0665, 0.8555], ["O", 0.0357, 0.9315, 0.3027], ["Hf", 0.0778, 0.3059, 0.7612], ["B", 0.7794, 0.2268, 0.715], ["Hf", 0.5177, 0.8462, 0.3309], ["N", 0.4396, 0.4477, 0.3559], ["O", 0.3487, 0.2049, 0.6885], ["N", 0.2878, 0.9378, 0.2464], ["N", 0.4688, 0.2537, 0.7898], ["Hf", 0.3219, 0.8608, 0.8199], ["N", 0.8036, 0.3763, 0.328], ["N", 0.5414, 0.0268, 0.2311], ["O", 0.818, 0.9771, 0.6539], ["B", 0.1582, 0.0453, 0.4118], ["B", 0.4036, 0.9105, 0.2448], ["N", 0.3892, 0.7844, 0.2691], ["O", 0.926, 0.5235, 0.7825], ["B", 0.2073, 0.5095, 0.3939], ["N", 0.6276, 0.6785, 0.8857], ["Hf", 0.1828, 0.8765, 0.3121], ["O", 0.1192, 0.4834, 0.7902], ["O", 0.6467, 0.4625, 0.3996], ["N", 0.6724, 0.5552, 0.7289], ["O", 0.8339, 0.9956, 0.4885], ["Hf", 0.0254, 0.1835, 0.4845], ["N", 0.6768, 0.2648, 0.7263], ["B", 0.4402, 0.5582, 0.3239], ["O", 0.865, 0.9744, 0.3466], ["B", 0.6556, 0.6187, 0.8436], ["Hf", 0.0126, 0.058, 0.633], ["B", 0.1547, 0.7014, 0.6703], ["Hf", 0.7239, 0.4362, 0.7751], ["B", 0.8223, 0.0614, 0.3231], ["O", 0.8577, 0.239, 0.8571], ["O", 0.2334, 0.194, 0.5987], ["B", 0.8757, 0.1316, 0.8361], ["B", 0.8264, 0.2747, 0.3016], ["O", 0.1008, 0.559, 0.4979], ["Hf", 0.6319, 0.6091, 0.6566], ["Hf", 0.4777, 0.7068, 0.4551], ["B", 0.9337, 0.8991, 0.3365], ["O", 0.6174, 0.396, 0.51], ["O", 0.4751, 0.165, 0.544], ["O", 0.6336, 0.4576, 0.3116], ["B", 0.9632, 0.7548, 0.6378], ["N", 0.2332, 0.0044, 0.3852], ["O", 0.8748, 0.4694, 0.4547], ["N", 0.4399, 0.7733, 0.7972], ["O", 0.6876, 0.5185, 0.8381], ["B", 0.3417, 0.3847, 0.3949], ["O", 0.9024, 0.7963, 0.3724], ["B", 0.5094, 0.0238, 0.886], ["B", 0.5122, 0.1962, 0.8304], ["N", 0.2303, 0.2883, 0.5129], ["N", 0.463, 0.0783, 0.647], ["B", 0.3397, 0.6407, 0.2572], ["B", 0.6688, 0.0781, 0.2589], ["Hf", 0.8619, 0.8628, 0.4348], ["B", 0.4849, 0.991, 0.62], ["O", 0.0273, 0.1446, 0.5606], ["B", 0.9822, 0.5794, 0.2693], ["O", 0.7208, 0.1416, 0.4205], ["O", 0.0023, 0.1657, 0.8171], ["N", 0.1786, 0.8143, 0.5122], ["N", 0.9769, 0.3865, 0.6004], ["O", 0.6824, 0.8677, 0.5558], ["O", 0.3038, 0.5907, 0.2099], ["B", 0.6157, 0.2871, 0.5357], ["O", 0.3721, 0.3778, 0.8386], ["B", 0.0497, 0.7864, 0.497], ["O", 0.379, 0.9385, 0.7493], ["O", 0.5999, 0.8903, 0.4052], ["B", 0.576, 0.4547, 0.3567], ["O", 0.4579, 0.8796, 0.8873], ["O", 0.0743, 0.6778, 0.3015], ["N", 0.5997, 0.9577, 0.4877], ["Hf", 0.4486, 0.7901, 0.7238], ["B", 0.7417, 0.0319, 0.6743], ["B", 0.0327, 0.3896, 0.6443], ["O", 0.7604, 0.9979, 0.8356], ["O", 0.0316, 0.8981, 0.6252], ["O", 0.5392, 0.4256, 0.6229], ["O", 0.8747, 0.2309, 0.7474], ["B", 0.7259, 0.2109, 0.867], ["O", 0.2169, 0.3882, 0.3969], ["O", 0.6374, 0.6862, 0.7996], ["B", 0.7051, 0.9445, 0.5137], ["N", 0.041, 0.6953, 0.6554], ["O", 0.0228, 0.5044, 0.2403], ["O", 0.8201, 0.6849, 0.6318], ["O", 0.08, 0.495, 0.3884], ["N", 0.0606, 0.0612, 0.4356], ["Hf", 0.42, 0.9601, 0.5139], ["N", 0.923, 0.7489, 0.4795], ["O", 0.6621, 0.2677, 0.8375], ["N", 0.6915, 0.9945, 0.2954], ["B", 0.3722, 0.3093, 0.7956], ["O", 0.5541, 0.689, 0.3299], ["O", 0.6684, 0.6999, 0.4525], ["H", 0.3042, 0.0271, 0.2291], ["H", 0.9452, 0.432, 0.2218], ["H", 0.2656, 0.4905, 0.2091], ["H", 0.5384, 0.1073, 0.2139], ["H", 0.4449, 0.3935, 0.8618], ["H", 0.1583, 0.025, 0.8172], ["H", 0.6348, 0.6443, 0.9198], ["H", 0.0655, 0.864, 0.8074]]}, "definitions": "The barrier for holes is the channel's valence edge less the insulator's, and that for electrons is the insulator's conduction edge less the channel's. By our own rule, the glass's valence edge passes over one filled level for every 20 anions, which in oxides usually puts it 0.2 to 0.7 eV under the highest, and with nitrogen can put it further. Its conduction edge passes over up to as many empty levels that are spread over fewer than ten atoms.", "run_times": ["r²SCAN and HSE06 on the channel in our DFT code, 2 runs (3 to 12 atoms): 8 to 30 s each on 16 vCPUs (AMD EPYC, Intel Xeon).", "melt, quench and vibrations of the glass with PET-MAD, 6 runs (122 atoms): 2,668 to 2,915 s each on 4 vCPUs (AMD EPYC).", "r²SCAN relaxation of the glass in our DFT code, 6 runs (122 atoms): 206 to 900 s each on 16 vCPUs (AMD EPYC).", "levels of the glass in our DFT code, once with HSE06 and twice with dielectric-dependent PBE0, 6 runs (122 atoms): 377 to 585 s each on 16 vCPUs (AMD EPYC, Intel Xeon).", "melt and quench of the film with PET-MAD, 16 runs (148 atoms): 1,436 to 3,678 s each on 4 vCPUs (AMD EPYC, Intel Xeon).", "relaxation of the sheet on the film with PET-MAD and D3, 16 runs (184 atoms): 449 to 815 s each on 4 vCPUs (AMD EPYC).", "r²SCAN+rVV10 relaxation of the stack in our DFT code, 16 runs (184 atoms): 86 to 371 s each on 16 vCPUs (AMD EPYC, Intel Xeon)."]}